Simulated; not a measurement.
{"material": "amorphous As₄₁Se₅₉", "family": "infrared chalcogenide glasses", "design": {"base": "Se", "second": "As", "second_percent": 41, "third": null, "third_percent": 0, "fourth": null, "fourth_percent": 0}, "nominal_atomic_percent": {"As": 41.0, "Se": 59.0}, "method": "One cell of this glass, which learned potentials quenched from the melt and DFT then relaxed. One cell's values scatter about the glass's. The melts were cooled under a load, which was chosen to bring six trial glasses near their measured densities. So fast a quench leaves more disorder than a real glass has, and the composition may really crystallise or unmix. VASP then calculated the cells in r²SCAN+rVV10 at one k-point, without spin. A cell counts as relaxed if no force is over 0.15 eV/Å. A learned potential proposes how the ions follow a strain or a field, and directions in which it slides are pinned. That can leave one cell's modulus a fifth too high. The moduli are Voigt's averages, an upper bound. Neighbours are counted within 0.4 Å of the sum of their covalent radii but not across four-membered rings, and their means are over the atoms. The mean bond length averages each kind of bond's median. The formation energy is from the elements' crystals and molecules, whose runs had their own cutoff and k-meshes, with no correction. The electrons' responses are plain r²SCAN's. The spectrum is of independent electrons on a finer mesh, with the empty bands raised by HSE06's shift. Tauc's line is fitted where α is 100,000 to 400,000 per cm. The index is at 1550 nm, from that spectrum alone. The index leaves out the defects' absorption, below the Tauc gap or under 0.25 eV in r²SCAN. A nearly gapless cell's index can be a fifth from the others'.", "check_against_measurements": {"summary": "Against measurements on chalcogenide films and glasses, this method's mean error, and its root-mean-square error in a change, were: density 3% low and 4% (32 cases, and 1 with no value); Young's modulus 14% low and 20% (32 cases); index 7% high and 11% (18 cases); dielectric constant κ 4% high and 24% (8 cases, and 2 with no value); Tauc gap 22% low and 29% (27 cases). Over amorphous materials of all sorts, they were 1% high and 2% for 50 bond lengths, and 1% high and 13% for 53 coordination numbers. Between like materials the Tauc gap did no better than predicting no change. There were too few cases to judge dielectric constant κ. No formation energy or thermal conductivity was compared.", "properties": {"density": {"bar": "met", "least_change_taken_as_resolved": "10%"}, "Young's modulus": {"bar": "missed, with an error in a change of 20%, against a bar of 13% and 44% for predicting no change", "least_change_taken_as_resolved": "22%"}, "refractive index": {"bar": "missed, with an error in a change of 11%, against a bar of 3.5% and 22% for predicting no change", "least_change_taken_as_resolved": "13%"}, "mean bond length": {"bar": "missed, with an error in a change of 2.7% among films, against a bar of 2% and 22% for predicting no change", "least_change_taken_as_resolved": "4%"}, "mean coordination number": {"bar": "missed, with an error in a change of 13% (15% among films), against a bar of 10% and 69% for predicting no change", "least_change_taken_as_resolved": "17%"}}, "failed": {"Tauc gap, between like materials": "an error in a change of 29%, against a bar of 9% and 24% for predicting no change"}}, "atoms_in_the_cell": {"As": 42, "Se": 60}, "density_g_per_cm3": 4.561, "youngs_modulus_gpa": 16.586, "mean_coordination": 2.412, "mean_bond_length_angstrom": 2.433, "formation_energy_ev_per_atom": -0.039, "static_dielectric_constant": 11.564, "refractive_index": 2.95, "tauc_gap_ev": 1.49, "bulk_modulus_gpa": 13.561, "shear_modulus_gpa": 6.398, "electronic_dielectric_constant": 8.269, "hse06_gap_between_levels_at_gamma_ev": 1.637, "failures": [], "structure_from_the_learned_potential": {"cubic_cell_side_angstrom": 14.399, "positions_angstrom": {"As": [[13.872, 7.533, 11.497], [5.962, 5.371, 11.932], [3.418, 4.271, 6.469], [11.381, 4.391, 8.479], [10.071, 3.076, 0.161], [4.751, 13.266, 7.91], [6.734, 12.202, 8.988], [12.028, 4.176, 4.659], [6.256, 7.349, 6.04], [8.465, 14.352, 11.141], [0.394, 4.259, 7.709], [2.416, 7.789, 6.12], [11.196, 7.553, 9.763], [12.183, 5.585, 1.333], [12.884, 0.437, 13.35], [6.282, 13.994, 6.048], [5.056, 11.384, 11.556], [3.926, 9.291, 8.912], [0.694, 2.327, 11.889], [8.607, 12.588, 2.505], [8.393, 8.245, 3.507], [3.227, 1.391, 1.561], [9.753, 2.441, 8.391], [3.13, 4.738, 14.131], [3.767, 12.961, 3.754], [9.661, 1.47, 3.248], [13.432, 7.298, 4.341], [12.813, 12.496, 7.823], [4.579, 4.629, 2.576], [13.094, 13.652, 4.227], [7.016, 8.591, 12.13], [7.708, 10.141, 0.442], [10.345, 11.259, 5.019], [0.377, 7.73, 0.227], [1.704, 5.063, 9.702], [10.642, 8.098, 6.277], [8.561, 2.97, 12.589], [7.166, 4.326, 7.214], [12.154, 12.023, 11.055], [1.231, 13.136, 0.452], [3.237, 0.009, 10.899], [9.997, 10.958, 10.475]], "Se": [[1.029, 7.386, 9.659], [5.07, 0.328, 2.748], [0.078, 0.013, 11.564], [11.999, 2.24, 3.139], [13.817, 11.089, 9.523], [2.675, 3.181, 3.057], [10.952, 13.55, 5.431], [8.159, 13.0, 7.183], [3.053, 11.097, 10.247], [11.401, 13.725, 9.518], [0.14, 5.824, 13.095], [6.377, 7.107, 10.302], [0.459, 13.797, 7.542], [9.195, 12.349, 12.35], [10.119, 14.223, 1.547], [9.826, 10.741, 1.539], [1.172, 8.444, 4.182], [10.237, 1.714, 11.333], [10.81, 10.336, 7.186], [3.126, 2.113, 12.042], [5.443, 2.985, 6.155], [7.714, 3.27, 9.34], [10.77, 5.737, 3.323], [1.482, 11.027, 1.603], [13.228, 2.89, 8.941], [6.781, 12.325, 0.92], [8.932, 3.145, 6.126], [10.363, 5.437, 14.188], [2.068, 2.532, 7.44], [10.224, 8.773, 11.622], [14.112, 0.783, 5.771], [5.052, 0.704, 9.46], [6.566, 8.769, 2.052], [2.71, 10.041, 6.981], [7.348, 0.938, 13.058], [4.305, 7.51, 4.627], [13.261, 12.931, 0.4], [3.824, 5.467, 8.568], [0.458, 9.32, 12.815], [11.112, 5.329, 10.704], [5.265, 3.7, 0.409], [7.492, 6.134, 4.351], [14.237, 5.0, 4.078], [4.902, 9.531, 13.07], [1.362, 0.119, 2.441], [5.699, 11.98, 4.833], [14.002, 11.602, 5.125], [7.037, 6.71, 13.626], [14.3, 2.238, 14.189], [7.584, 9.312, 5.534], [6.299, 9.86, 8.535], [3.791, 11.302, 1.955], [3.39, 6.405, 1.469], [12.46, 7.953, 0.928], [12.352, 10.548, 3.808], [9.413, 7.189, 8.134], [4.231, 13.244, 12.821], [3.672, 6.065, 12.221], [8.441, 3.089, 1.917], [12.933, 7.355, 6.714]]}}, "structure_relaxed_by_dft": {"cubic_cell_side_angstrom": 14.212, "positions_angstrom": {"As": [[13.722, 7.527, 11.314], [5.723, 5.133, 11.695], [3.387, 4.133, 6.292], [11.276, 4.306, 8.4], [9.899, 3.331, 0.191], [4.54, 13.215, 7.561], [6.401, 12.116, 8.8], [12.049, 4.061, 4.561], [6.289, 7.289, 6.039], [8.345, 14.162, 11.097], [0.419, 4.07, 7.49], [2.355, 7.689, 6.112], [11.067, 7.494, 9.714], [12.072, 5.703, 1.272], [12.538, 0.418, 13.296], [6.264, 13.846, 5.822], [5.195, 11.23, 11.603], [3.954, 9.165, 8.864], [0.574, 2.383, 11.823], [8.36, 12.483, 2.444], [8.346, 8.033, 3.384], [3.185, 1.3, 1.403], [9.666, 2.332, 8.332], [2.91, 4.612, 13.935], [3.652, 12.701, 3.674], [9.556, 1.499, 3.193], [13.247, 7.262, 4.294], [12.772, 12.296, 7.642], [4.481, 4.509, 2.551], [12.991, 13.541, 4.186], [6.852, 8.343, 11.976], [7.592, 9.88, 0.363], [10.133, 11.374, 5.154], [0.533, 7.878, 0.215], [1.7, 4.958, 9.48], [10.536, 8.037, 6.212], [8.437, 3.09, 12.395], [7.121, 4.267, 7.065], [12.07, 11.802, 10.868], [1.105, 12.691, 0.285], [3.155, 0.002, 10.762], [9.822, 10.797, 10.445]], "Se": [[0.971, 7.272, 9.408], [5.011, 0.159, 2.559], [14.124, 0.086, 11.472], [11.899, 2.211, 2.936], [13.751, 10.864, 9.381], [2.643, 2.935, 3.08], [10.957, 13.596, 5.618], [8.036, 12.956, 7.212], [3.264, 11.095, 10.134], [11.218, 13.435, 9.288], [0.126, 5.877, 12.988], [6.227, 6.892, 10.118], [0.6, 13.674, 7.461], [9.249, 12.256, 12.348], [9.924, 14.073, 1.463], [9.597, 10.57, 1.642], [1.189, 8.38, 4.146], [10.086, 1.715, 11.183], [10.648, 10.236, 7.241], [3.037, 2.137, 11.855], [5.438, 2.905, 5.949], [7.615, 3.206, 9.196], [10.751, 5.7, 3.364], [1.278, 10.697, 1.656], [13.072, 2.736, 8.759], [6.553, 12.001, 0.868], [8.966, 3.169, 6.046], [10.098, 5.718, 14.117], [2.169, 2.386, 7.415], [10.018, 8.603, 11.603], [0.089, 0.8, 5.546], [4.934, 0.714, 9.266], [6.482, 8.429, 1.946], [2.661, 9.931, 6.972], [7.223, 1.068, 12.941], [4.288, 7.412, 4.672], [12.94, 12.647, 0.43], [3.831, 5.415, 8.354], [0.541, 9.372, 12.546], [11.114, 5.252, 10.632], [5.087, 3.572, 0.366], [7.386, 5.99, 4.301], [14.182, 5.027, 3.884], [4.79, 9.335, 13.05], [1.337, 14.16, 2.209], [5.634, 11.758, 4.744], [13.853, 11.428, 5.003], [6.813, 6.405, 13.427], [13.908, 2.281, 14.093], [7.594, 9.219, 5.375], [6.298, 9.704, 8.378], [3.602, 10.902, 1.99], [3.188, 6.254, 1.497], [12.434, 8.093, 1.039], [12.013, 10.511, 3.818], [9.305, 7.087, 8.046], [4.296, 13.203, 12.676], [3.484, 5.967, 12.043], [8.273, 3.151, 1.941], [12.803, 7.251, 6.688]]}}, "run_times": ["melt and quench on a learned NEP in LAMMPS, and an anneal on PET-MAD-S 1.6, 6 runs (98 to 102 atoms): 763 to 797 s each on 4 vCPUs (Intel Xeon).", "r²SCAN+rVV10 relaxation in VASP, 6 runs (98 to 102 atoms): 481 to 1,914 s each on 16 vCPUs (AMD EPYC, Intel Xeon).", "r²SCAN response to a field in VASP, 4 runs (98 to 102 atoms): 1,562 to 3,164 s each on 16 vCPUs (AMD EPYC, Intel Xeon).", "r²SCAN+rVV10 force constants in VASP, 4 runs (98 to 102 atoms): 420 to 850 s each on 16 vCPUs (AMD EPYC, Intel Xeon).", "r²SCAN+rVV10 elastic constants in VASP, with no result: 609 s on 16 vCPUs (Intel Xeon).", "HSE06 levels in VASP, 4 runs (98 to 102 atoms): 153 to 207 s each on 16 vCPUs (AMD EPYC, Intel Xeon).", "r²SCAN optical spectrum in VASP, 4 runs (98 to 102 atoms): 365 to 640 s each on 16 vCPUs (AMD EPYC, Intel Xeon).", "r²SCAN+rVV10 elastic constants in VASP, 5 runs (98 to 102 atoms): 801 to 1,197 s each on 16 vCPUs (AMD EPYC, Intel Xeon)."]}